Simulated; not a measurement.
{"formula": "TeO2", "space_group": "P4_12_12", "property": "point defect", "of": {"defect": "F on O's site"}, "method": {"name": "DD-RSH-CAM supercell at one k-point, with the atoms relaxed from where r²SCAN left them after a search in PBEsol, and corrected for its size, with r²SCAN's changes of energy in a larger supercell of 96 atoms", "program": "VASP 6.6.1, with our DFT code for the band gap and the permittivities, and pydefect 0.10.1 for the correction", "known_error": "Seventeen donors' levels were 0.19 eV from measured ones on average, but the six deeper than 0.1 eV were 0.4 off and the worst 1.7; those tests had no larger supercell and no relaxation in the hybrid."}, "notes": ["Charges from +1 to −1 were calculated, in a supercell of 48 atoms whose images lie 9.7 Å apart. There, at one mean-value k-point, away from Γ, VASP relaxed ten defect structures with PBEsol, and then, with r²SCAN, the best at each charge that the defect held. A relaxation stops, often at its first step in the second functional, once it is predicted to gain under 4 meV more in the first or 8 meV in the second, and that gain is counted. One that runs out of steps may have up to 50 meV left. The size correction (after Kumagai and Oba) uses a static permittivity of 20 to 24 by axis.", "Only the nearest neighbours are listed, so longer bonds may be left out.", "In our tests on nine oxides of Zn, Cd or main-group metals, DD-RSH-CAM's gap was always wider than the measured one, by 0.7 eV on average. So this gap may be too wide, and levels may lie nearer one edge or both than is given.", "The remaining notes are on the crystal's structure and ground state.", "The gap in r²SCAN is typically 20 to 30% too narrow, by our tests."], "caution": "Some of these results are doubtful; see the notes after them.", "structure": {"cell": {"a": 4.845, "c": 7.704}, "sites": [["Te", "4a", 0.0299, 0.0299, 0], ["O", "8b", 0.1388, 0.262, 0.184]], "relaxed_in": "r²SCAN", "starting_structure": "a measured one from the Crystallography Open Database"}, "values": {"host_band_gap_eV": 4.94, "stable_charges": [1, -1], "transition_levels": [{"charges": "+1/-1", "above_valence_band_eV": 3.23, "below_conduction_band_eV": 1.71}]}, "ground_state": {"method": "r²SCAN", "program": "our DFT code", "energy_above_hull_meV_per_atom": 0, "magnetic_order": "none"}, "notes_on_the_results": {"notes": ["VASP then relaxed the perfect cell and three of the defect's structures in DD-RSH-CAM, on the same lattice. The perfect cell's atoms moved by up to 0.05 Å, which gained 0.70 eV, and the defect's structures were given the same moves beforehand. The valence-band top is the perfect cell's highest level, moved by r²SCAN's step from its k-point to the true top. The gap of 4.94 eV is DD-RSH-CAM's by our DFT code on r²SCAN's structure, plus the 0.03 eV by which relaxing widened it at the cell's k-point. These values leave out spin–orbit coupling, which narrows the ground state's gap by 0.09 eV. DD-RSH-CAM's share of exact exchange falls from 100% at short range to 20% at long range, which is the inverse of the crystal's electronic permittivity, and is half way between at 0.4 Å.", "With r²SCAN, VASP also relaxed the states that are stable or nearly so in a larger supercell, of 96 atoms whose images lie 12.4 Å apart, and corrected them likewise. That changed their energies by +0.03 eV at +1, 0.00 eV at 0 and −0.02 eV at −1. DD-RSH-CAM wasn't run in that cell, and its energies at those charges are given the same changes.", "As the Fermi level rises through the gap, the defect's charge goes from +1 to −1. (+1/−1) lies 3.23 eV above the valence-band top and 1.71 eV below the conduction-band bottom. It takes more than one electron at once (negative U), and there the charge 0 lies 0.26 eV higher.", "Counting from the valence-band top, the study from r²SCAN's energies, in HSE06's gap of 4.2 eV, has (+1/−1) at 2.82 eV. That puts (+1/−1) 1.33 eV below HSE06's conduction-band bottom.", "At a charge of +1, it has 1 Te at 1.91 Å, where O had 2 Te at 1.85 to 2.09 Å. At a charge of −1, it has 1 Te at 2.04 Å and 1 O at 2.42 Å, where O had 2 Te at 1.85 to 2.09 Å, and lies 1.1 Å off the site.", "The defect's own relaxation in DD-RSH-CAM gained 0.03 eV at +1, 0.03 eV at 0 and 0.04 eV at −1.", "The following capture's numbers are only for information, and aren't settled, since one of its two states isn't counted as stable. At a charge of −1 the defect can capture a hole from the valence-band top, which frees 2.97 eV. The atoms then move, by 5.2 amu^½ Å in mass-weighted distance, and give 1.04 eV to phonons, so the emission peaks at 1.93 eV. Of that relaxation, 0.32 eV is the correction for the cell's size, mostly for the ions' polarisation beyond it. The motion and its forces are only those within the cell. By the forces that set off that motion, the phonons' mean energy is 54 meV, and so the Huang–Rhys factor is 19. That makes the band 0.56 eV wide at half its height in the cold, and 0.63 eV at 300 K. The two states' parabolas cross 0.90 eV up, which is the classical barrier to capture without light. Any error in DD-RSH-CAM's gap passes into these energies. This capture is at the level (0/−1), 2.97 eV above the valence-band top and 1.97 eV below the conduction-band bottom. That isn't among the levels above, since the state at a charge of 0 misses being stable by 0.26 eV where it comes nearest. In that state, with one unpaired electron and 73% of the atoms' spin on one Te, it has 1 Te at 2.04 Å, where O had 2 Te at 1.85 to 2.09 Å, and lies 0.7 Å off the site.", "Another form of this crystal is 1 meV per atom lower, so this one may be unstable to a distortion that this supercell can't hold."]}, "run_times": {"this_property": ["Our DFT code, r²SCAN DFPT permittivity and Born charges with their ground state (12 atoms, 75 k-points, 75-point k-mesh for the density and further k-points of its own for the field's response): 7 s on 16 vCPUs (AMD EPYC).", "Our DFT code, RPA@r²SCAN dielectric matrix at one q-point with its ground state (12 atoms, 4 k-points, 754 empty bands, 150 eV screening cutoff): 12 s on 16 vCPUs (AMD EPYC).", "Our DFT code, DD-RSH-CAM single point (12 atoms, 32 k-points): 20 s on 16 vCPUs (AMD EPYC).", "Our DFT code, DD-RSH-CAM's screened stand-in single point with band energies (12 atoms, 32 k-points, bands at 2 k-points): 33 s on 16 vCPUs (AMD EPYC).", "Our DFT code, r²SCAN single point (12 atoms, 75 k-points): 4 s on 4 vCPUs (AMD EPYC).", "Our DFT code, HSE06 single point with band energies (12 atoms, 32 k-points, bands at 2 k-points): 31 s on 16 vCPUs (Intel Xeon).", "Our DFT code, r²SCAN single point with band energies (12 atoms, 108 k-points, bands at 4 k-points): 9 s on 4 vCPUs (Intel Xeon).", "Our DFT code, r²SCAN DFPT Γ-point phonons, permittivity and Born charges with their ground state (12 atoms, 75 k-points, 75-point k-mesh for the density and further k-points of its own for the field's response): 18 s on 16 vCPUs (AMD EPYC).", "pydefect, finite-size charge corrections, 14 runs: 2 to 3 s each on 4 vCPUs (AMD EPYC), summing to 32 s.", "Its runs, timed or not, include those on the perfect crystal, and the semilocal search for the defect's structures."]}}